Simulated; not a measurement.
{"material": "amorphous Ta₆₁Zr₃₉ oxide", "nominal_atomic_percent": {"O": 69.74, "Ta": 18.46, "Zr": 11.8}, "how_its_cells_were_made": "The learned potential PET-MAD-S 1.6 cooled 6 melts of about 98 atoms (starting temperature 4100 to 4500 K) at 91 to 99 K/ps, with its pressure corrected to DFT's, to 45% of their starting temperature, and then to 300 K in a few ps. VASP, in r²SCAN+rVV10 without spin, then relaxed each glass's atoms and volume at 0 K. Springs kept the hot anions from pairing. So fast a quench leaves more disorder than a real glass has, and the composition may really crystallise or unmix.", "cell": "Number 5 of 6. One cell's values scatter about the glass's.", "atoms_in_the_cell": {"O": 69, "Ta": 18, "Zr": 12}, "structure": {"method": "A learned potential's quench, last relaxed in r²SCAN+rVV10 by our DFT code.", "cubic_cell_side_angstrom": 11.16, "positions_angstrom": {"O": [[9.65, 7.04, 6.67], [7.37, 5.41, 6.54], [10.59, 1.69, 5.61], [5.61, 10.98, 6.65], [9.41, 7.86, 0.73], [11.03, 0.38, 10.46], [10.91, 9.46, 8.15], [2.39, 3.96, 1.3], [8.03, 0.83, 5.73], [6.76, 8.94, 4.75], [10.95, 5.53, 4.82], [1.25, 11.05, 4.39], [5.02, 2.96, 0.13], [2.39, 7.2, 7.98], [5.16, 10.62, 9.49], [8.59, 7.74, 9.29], [7.75, 0.23, 3.39], [0.99, 1.82, 8.16], [3.22, 4.17, 9.72], [9.05, 1.19, 0.97], [1.5, 6.48, 0.05], [3.31, 1.54, 6.48], [9.14, 3.76, 5.21], [3.18, 9.37, 5.3], [3.12, 6.59, 4.74], [1.7, 3.55, 4.76], [3.44, 9.03, 11.03], [4.84, 6.63, 6.72], [5.81, 5.91, 4.11], [9.27, 5.46, 10.52], [3.19, 1.54, 3.48], [4.2, 3.88, 3.23], [11.13, 6.61, 2.39], [3.9, 0.72, 0.48], [8.35, 6.7, 4.16], [6.35, 0.43, 0.86], [0.6, 8.51, 3.71], [10.61, 1.68, 3.04], [6.77, 5.35, 10.53], [1.26, 7.63, 5.93], [7.2, 9.09, 2.13], [2.9, 10.02, 2.33], [11.11, 6.44, 9.09], [0.42, 3.99, 11.02], [1.02, 4.36, 8.48], [4.11, 1.68, 8.94], [1.58, 1.38, 1.16], [7.36, 6.56, 1.73], [7.18, 1.49, 9.7], [10.02, 9.97, 5.44], [9.43, 3.85, 7.92], [10.92, 3.96, 2.28], [6.47, 8.04, 10.67], [2.24, 5.95, 2.72], [3.47, 4.27, 6.75], [9.64, 0.78, 8.28], [5.06, 11.13, 4.02], [5.59, 4.26, 8.56], [1.77, 10.61, 7.15], [9.73, 2.69, 10.31], [8.45, 10.33, 10.81], [0.72, 9.22, 0.73], [9.77, 10.07, 2.5], [5.59, 3.35, 5.67], [4.9, 7.67, 2.66], [4.64, 5.47, 1.15], [2.25, 10.91, 9.52], [4.14, 8.99, 7.78], [4.18, 6.48, 9.82]], "Ta": [[6.7, 7.55, 3.24], [10.1, 7.76, 8.33], [3.34, 7.72, 6.48], [4.27, 5.84, 3.0], [8.92, 5.68, 5.55], [4.99, 4.83, 10.54], [7.88, 6.84, 11.07], [7.84, 10.71, 1.5], [3.09, 10.79, 3.92], [0.99, 5.22, 1.32], [10.69, 8.51, 1.88], [1.14, 6.73, 4.18], [5.37, 1.12, 10.41], [6.54, 10.77, 5.06], [10.36, 4.36, 9.49], [5.53, 4.81, 6.83], [0.57, 0.1, 8.68], [8.93, 0.87, 10.12]], "Zr": [[3.63, 2.96, 5.04], [2.09, 5.9, 9.4], [4.76, 8.51, 9.79], [0.75, 9.62, 5.7], [3.46, 2.41, 1.64], [9.67, 0.27, 4.18], [2.24, 10.55, 0.4], [9.12, 2.17, 6.77], [2.66, 3.01, 8.12], [10.91, 2.2, 1.02], [3.85, 11.09, 7.73], [11.02, 3.32, 4.27]]}}, "density": {"method": "The volume that VASP's r²SCAN+rVV10 gave after the learned potential's quench.", "known_error": "It was 4% from the measured density (root mean square) in 45 oxide glasses and dense films.", "g_per_cm3": 6.52}, "thermal_conductivity": {"method": "Calculated by the harmonic theory of Allen and Feldman, in r²SCAN+rVV10 without spin, by our plane-wave PAW DFT code. That relaxed the cell's atoms again at its volume, to 0.003 eV/Å, and found its force constants by perturbation theory, at 500 eV and Γ. They were interpolated to 4×4×4 wavevectors, with the long-ranged forces of the Born charges. A mode's diffusivity sums its couplings to the others by the heat flux, and we gave that sum's delta function a Gaussian's standard deviation of 1.1 meV, which is four spacings of the lower half of the modes. The modes have Bose–Einstein statistics, and the structure is frozen at every temperature. Anharmonicity, the long free paths of sound waves, any electrons' heat and a film's interfaces are left out.", "known_error": "It usually reads low, and it failed its check on films. For about 55 bulk oxide glasses at room temperature, it gave a median 0.8 of the measured value, and 0.65 to 1.1 for eight in ten. About a quarter of those were measured as diffusivities, which we multiplied by our own heat capacities. For 19 oxide and nitride films the median was 0.8 too, but that range was 0.5 to 1.6, and it predicted the changes between one laboratory's films no better than assuming none. In–Zn and In–Ga–Zn oxides read 0.45 to 0.75, and no oxide of Hf or Zr could be checked. Other temperatures are nearly unchecked, and the cold values can be much lower still, as Si₃N₄'s was at 100 K.", "cautions": ["Some of these results are doubtful; see the notes after them."], "at_300_k_w_per_m_k": 0.776, "along_x_y_and_z_at_300_k_w_per_m_k": [0.778, 0.767, 0.784], "by_temperature_w_per_m_k": {"100 K": 0.4, "150 K": 0.543, "200 K": 0.646, "250 K": 0.721, "300 K": 0.776, "400 K": 0.848, "500 K": 0.889, "600 K": 0.915}, "notes_on_the_results": {"cautions": ["In this cell, some interpolated modes away from Γ are imaginary, and are left out."]}}, "dielectric_response": {"method": "Perturbation theory in r²SCAN+rVV10 by our DFT code, on a shifted 2×2×2 mesh, with the ions' part from the harmonic modes at Γ. One soft mode can dominate that part in a cell.", "known_error": "These weren't themselves checked against measurements. In 356 oxide cells both constants were a median 2% above those of a method in VASP, whose static constant erred by about 25% against measured oxides. That one was 1.6 to 1.8 times too high for five of nine films with much La or Zr, and only 0.4 to 0.6 of the four highest measured constants, those of Nb₂O₅, SrTa₂O₆, LaLuO₃ and a bismuth borate.", "electronic_dielectric_constant": 4.26, "static_dielectric_constant": 19.8, "mean_born_charges_e": {"O": -2.51, "Ta": 6.17, "Zr": 5.21}}, "run_times": ["r²SCAN+rVV10 relaxation, perturbation theory with a field and Allen–Feldman sums in our DFT code (99 atoms): 586 s on 16 vCPUs (AMD EPYC)."]}